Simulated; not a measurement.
{"reaction": "GeCl3(NiPr2) → GeHCl3 + iPrN=CMe2", "what": "β-Hydride elimination from NiPr2 in trichloro(diisopropylamino)germane, in the gas", "ligands": {"NiPr2": "diisopropylamido"}, "about": "Each species is calculated as one uncharged molecule in vacuum, in its lowest form found, whatever its form in a real solid, liquid or vapour. Molecules are chosen to fill series, and some have never been made.", "series": ["β-Hydride elimination from NiPr2 in MCl3(NiPr2), in the gas", "β-Hydride elimination from X in GeCl3X, in the gas", "β-Hydride elimination from NiPr2 in Ge(NiPr2)Z3, in the gas"], "method": {"program": "The DFT code, in Gaussian basis sets, with all electrons and scalar relativity (X2C).", "structures": "Shapes, conformers and spins were searched with the learned potential OrbMol-v2. The lowest few of each spin were then relaxed in PBE0-D3(BJ), which also gave the harmonic vibrations. That used x2c-TZVPPall on C and H, and the energies' basis on other atoms.", "energies": "Single points on those structures, each with a search for lower electronic states, in x2c-TZVPPall (quadruple zeta from K on) with added diffuse functions, and with no counterpoise correction. Open shells are unrestricted, and so is a singlet where that lowers it. Each species has the spin that is lowest in ωB97M-V, which is the main method. ωB97M(2) is a double hybrid.", "CCSD(T)": "On restricted Hartree–Fock orbitals, in x2c-TZVPPall, plus MP2's change on going to x2c-QZVPPall with added diffuse functions. Hf to Hg instead have cc-pwCVTZ-PP and cc-pwCVQZ-PP, with core potentials. The valence is correlated, with any shells just under it, and the rest is frozen. It isn't extrapolated to a complete basis.", "thermal_terms": "An ideal gas at 1 bar, of rigid rotors with PBE0-D3(BJ)'s unscaled harmonic vibrations. The entropy of modes under about 100 cm⁻¹ is damped by Grimme's formula. Only one conformer counts, so entropies and free energies of floppy molecules are rough. All the methods share these terms, and the spin–orbit shift.", "charges_and_bond_orders": "Intrinsic charges and spin populations come from the DFT code's own form of intrinsic atomic orbitals, and bond orders are Wiberg–Mayer indices in similar orbitals.", "spin_orbit_coupling": "Only degenerate radicals' first-order lowering is counted, from their PBE0 orbitals, or for a free atom from the DFT code's built-in PBE atom."}, "check_against_measurements": "This kind of step is unchecked, as the check had no such case. On 16 measured enthalpies of reductive elimination (of H2, CH4, SiH4 or a halogen, mostly from groups 13 and 14), ωB97M-V is off by a mean of 11 kJ/mol (3.7%), and passes the marks that were set beforehand.", "check_of_the_search": "Of 139 random reactions that were searched again, with 2.5 times the effort and other random starts, 0 of 263 species and 2 of 32 saddles came out over 4 kJ/mol lower. The largest fall in a barrier was 41 kJ/mol (13%). The reaction enthalpies moved by a mean of 0.1 kJ/mol (0.04%). That leaves out 1 whose repeat hadn't ended.", "products_less_reactants": {"enthalpy_at_298_K_kJ_per_mol": {"ωB97M-V": 90.5, "PBE0-D3(BJ)": 94.0, "r²SCAN-D4": 83.8, "ωB97M(2)": 93.1, "CCSD(T)": 92.6}, "agreement": "The 5 values agree on its sign. They span 10 kJ/mol, or 11% of ωB97M-V's.", "its_parts_kJ_per_mol": {"ωB97M-V electronic energy": 107.6, "spin–orbit shift": 0.0, "PBE0-D3(BJ) zero-point energy": -18.1, "heating to 298 K": 1.0}, "PBE0-D3(BJ)_entropy_at_298_K_J_per_mol_K": 190, "ωB97M-V_Gibbs_energy_at_1_bar_kJ_per_mol": {"298 K": 34, "500 K": -6, "700 K": -45}, "D3(BJ)_dispersion's_part_of_PBE0's_value_kJ_per_mol": 29.0}, "barrier": {"path": "One step, in the reactant's spin, in which a hydrogen moves from the ligand's β carbon to the centre, through a four-membered ring. No other mechanism was searched, and one may be faster.", "search": "It's the lowest found in 24 tries with the learned potential OrbMol-v2, refined in PBE0-D3(BJ). It was followed downhill to both sides in PBE0-D3(BJ) too.", "check_against_measurements": "This reaction counts as unchecked, as the check had too few cases like it. A check on 9 measured activation energies (of β-hydride elimination from alkyls of B, Al and Ga, and of the decay of SiH4, Si2H6 and GeH4) missed its marks, as only 5 gave a saddle in PBE0. With ωB97M-V added for such saddles, 9 of the same cases give one, and ωB97M-V is off by a mean of 10 kJ/mol (6.3%), and most on Si2H6, whose saddle lies under its products. Its changes between like molecules are 83% off, and too few are clear for a verdict.", "from_the_separate_reactants_to_the_saddle_without_tunnelling": {"enthalpy_at_298_K_kJ_per_mol": {"ωB97M-V": 262.0, "PBE0-D3(BJ)": 250.2, "r²SCAN-D4": 237.5, "ωB97M(2)": 266.5, "CCSD(T)": 268.9}, "agreement": "The 5 values agree on its sign. They span 31 kJ/mol, or 12% of ωB97M-V's.", "its_parts_kJ_per_mol": {"ωB97M-V electronic energy": 279.0, "spin–orbit shift": 0.0, "PBE0-D3(BJ) zero-point energy": -16.3, "heating to 298 K": -0.7}, "PBE0-D3(BJ)_entropy_at_298_K_J_per_mol_K": -8, "ωB97M-V_Gibbs_energy_at_1_bar_kJ_per_mol": {"298 K": 264, "500 K": 265, "700 K": 266}, "D3(BJ)_dispersion's_part_of_PBE0's_value_kJ_per_mol": -0.4}, "saddle_in_PBE0-D3(BJ)": {"imaginary_wavenumber_cm⁻¹": 783, "breaking": [{"bond": "C–H", "length_Å": 1.779, "order": 0.21}, {"bond": "Ge–N", "length_Å": 1.923, "order": 0.64}], "forming": [{"bond": "Ge–H", "length_Å": 1.687, "order": 0.52}], "moving_hydrogen's_intrinsic_charge_e": -0.16, "centre's_intrinsic_charge_e": 0.99, "atoms_Å": "Ge 0.000 0.000 0.000; Cl -1.396 -0.364 -1.623; Cl -0.143 1.799 1.251; Cl -1.014 -1.299 1.476; C 0.672 -3.170 -1.100; C 1.795 -2.483 -0.343; C 2.025 -3.112 1.024; N 1.610 -1.036 -0.178; C 2.319 -0.137 -0.889; C 2.959 1.023 -0.199; C 2.927 -0.498 -2.202; H -0.268 -3.101 -0.553; H 0.519 -2.729 -2.086; H 0.914 -4.226 -1.229; H 2.720 -2.605 -0.915; H 1.140 -3.004 1.648; H 2.866 -2.638 1.533; H 2.242 -4.176 0.909; H 0.887 0.893 -1.123; H 3.951 0.671 0.116; H 2.415 1.332 0.689; H 3.093 1.871 -0.869; H 2.375 -1.281 -2.716; H 2.967 0.394 -2.827; H 3.961 -0.825 -2.053"}}, "rates": {"method": "Transition-state theory for this one path, with no tunnelling or recrossing. It's capped where the step or its reverse would outrun the collisions of hard spheres 5 Å across. It's the forward rate alone, in the high-pressure limit, so a small molecule at a reactor's pressure can be far slower, and a surface far faster. The rates aren't checked against measurements, and an error of 10 kJ/mol changes one 8-fold at 300 °C. The methods share their entropies, whose error can be tenfold too, and isn't in the spread.", "200 °C": {"log10_of_the_rate_per_s": {"ωB97M-V": -16.3, "PBE0-D3(BJ)": -15.0, "r²SCAN-D4": -13.6, "ωB97M(2)": -16.8, "CCSD(T)": -17.0}, "spread_across_methods_in_powers_of_ten": 3.5, "in_ωB97M-V": {"set_by": "the saddle", "ΔH_kJ_per_mol": 262, "log10_of_the_prefactor_of_exp(−ΔH/RT)_per_s": 12.6}}, "300 °C": {"log10_of_the_rate_per_s": {"ωB97M-V": -11.1, "PBE0-D3(BJ)": -10.0, "r²SCAN-D4": -8.9, "ωB97M(2)": -11.5, "CCSD(T)": -11.7}, "spread_across_methods_in_powers_of_ten": 2.9, "in_ωB97M-V": {"set_by": "the saddle", "ΔH_kJ_per_mol": 262, "log10_of_the_prefactor_of_exp(−ΔH/RT)_per_s": 12.7}}, "400 °C": {"log10_of_the_rate_per_s": {"ωB97M-V": -7.5, "PBE0-D3(BJ)": -6.6, "r²SCAN-D4": -5.6, "ωB97M(2)": -7.8, "CCSD(T)": -8.0}, "spread_across_methods_in_powers_of_ten": 2.4, "in_ωB97M-V": {"set_by": "the saddle", "ΔH_kJ_per_mol": 262, "log10_of_the_prefactor_of_exp(−ΔH/RT)_per_s": 12.8}}}, "species": [{"species": "GeCl3(NiPr2)", "name": "trichloro(diisopropylamino)germane", "formula": "C6H14Cl3GeN", "spin": "singlet", "starts_relaxed": {"by the learned potential": 32, "by DFT, until clearly higher": 1}, "in_PBE0-D3(BJ)": {"bonds_to_the_centre": [{"ligand": "Cl", "count": 1, "distances_Å": {"Ge–Cl": 2.149}, "bond_order": 0.82, "relaxed_force_constant_N_per_m": 231, "ligand's_intrinsic_charge_e": -0.31}, {"ligand": "Cl", "count": 2, "distances_Å": {"Ge–Cl": 2.133}, "bond_order": 0.87, "relaxed_force_constant_N_per_m": 251, "ligand's_intrinsic_charge_e": -0.29}, {"ligand": "NiPr2", "count": 1, "distances_Å": {"Ge–N": 1.789}, "bond_order": 0.92, "relaxed_force_constant_N_per_m": 373, "ligand's_intrinsic_charge_e": -0.21}], "angles_degrees": {"Cl–Ge–Cl": [105, 106, 107], "Cl–Ge–N": [109, 114, 115]}, "centre's_charge_e": {"intrinsic": 1.09, "Bader": 2.04}, "dipole_moment_D": 3.33, "highest_filled_level_eV": -7.0, "orbital_gap_eV": 5.57, "zero_point_energy_kJ_per_mol": 524.8, "entropy_at_298_K_J_per_mol_K": 526, "strongest_harmonic_infrared_bands_[cm⁻¹,km/mol]": [[420, 70], [436, 73], [1214, 68], [1224, 57], [3134, 59]], "atoms_Å": "Ge 0.000 0.000 0.000; Cl -1.094 -0.060 -1.849; Cl -0.228 1.993 0.724; Cl -1.036 -1.283 1.347; C 1.443 -2.719 -0.963; C 2.263 -1.749 -0.124; C 2.463 -2.250 1.298; N 1.743 -0.376 -0.146; C 2.565 0.648 -0.809; C 3.856 0.884 -0.040; C 2.821 0.349 -2.281; H 0.443 -2.859 -0.546; H 1.339 -2.361 -1.987; H 1.923 -3.699 -0.986; H 3.251 -1.685 -0.587; H 1.509 -2.351 1.818; H 3.085 -1.557 1.864; H 2.949 -3.228 1.293; H 1.994 1.579 -0.758; H 4.492 -0.004 -0.040; H 3.642 1.152 0.994; H 4.425 1.694 -0.500; H 1.882 0.223 -2.822; H 3.373 1.170 -2.740; H 3.416 -0.558 -2.410"}}, {"species": "GeHCl3", "name": "trichlorogermane", "formula": "HCl3Ge", "spin": "singlet", "starts_relaxed": {"by the learned potential": 16, "by DFT, until clearly higher": 3}, "in_PBE0-D3(BJ)": {"bonds_to_the_centre": [{"ligand": "H", "count": 1, "distances_Å": {"Ge–H": 1.516}, "bond_order": 0.87, "relaxed_force_constant_N_per_m": 286, "ligand's_intrinsic_charge_e": -0.07}, {"ligand": "Cl", "count": 3, "distances_Å": {"Ge–Cl": 2.123}, "bond_order": 0.9, "relaxed_force_constant_N_per_m": 267, "ligand's_intrinsic_charge_e": -0.28}], "angles_degrees": {"Cl–Ge–Cl": [108], "Cl–Ge–H": [110, 111]}, "centre's_charge_e": {"intrinsic": 0.92, "Bader": 1.84}, "dipole_moment_D": 1.48, "highest_filled_level_eV": -9.39, "orbital_gap_eV": 7.68, "zero_point_energy_kJ_per_mol": 32.2, "entropy_at_298_K_J_per_mol_K": 329, "strongest_harmonic_infrared_bands_[cm⁻¹,km/mol]": [[178, 7], [416, 12], [444, 189], [702, 101], [2209, 36]], "atoms_Å": "Ge 0.000 0.000 0.000; H 1.104 -0.833 -0.620; Cl 0.609 2.025 0.188; Cl -0.490 -0.735 1.931; Cl -1.747 -0.065 -1.206"}}, {"species": "iPrN=CMe2", "name": "N-isopropyl-2-propanimine", "formula": "C6H13N", "smiles": "CC(C)=NC(C)C", "spin": "singlet"}], "run_times": ["search over shapes, conformers and spins, with the learned potential OrbMol-v2, 3 runs (5 to 25 atoms): 15 to 183 s each on 4 vCPUs (AMD EPYC).", "PBE0-D3(BJ) relaxations and vibrations, in the DFT code (25 atoms): 235 s on 16 vCPUs (AMD EPYC).", "single points in four functionals, with PBE0's charges and bond orders, in the DFT code, 2 runs (25 atoms): 132 to 184 s each on 16 vCPUs (AMD EPYC).", "PBE0-D3(BJ) relaxations and vibrations, in the DFT code (5 atoms): 222 s on 4 vCPUs (AMD EPYC).", "single points in four functionals, with PBE0's charges and bond orders, in the DFT code (5 atoms): 49 s on 4 vCPUs (AMD EPYC).", "PBE0-D3(BJ) relaxations and vibrations, in the DFT code (20 atoms): 37 s on 8 vCPUs (AMD EPYC).", "single points in four functionals, with PBE0's charges and bond orders, in the DFT code (20 atoms): 65 s on 8 vCPUs (AMD EPYC).", "CCSD(T) in a triple-zeta basis, and MP2 in a quadruple-zeta one, in the DFT code, 2 runs (25 atoms): 42 to 51 s each on one H200.", "CCSD(T) in a triple-zeta basis, and MP2 in a quadruple-zeta one, in the DFT code (5 atoms): 20 s on 8 vCPUs (AMD EPYC).", "CCSD(T) in a triple-zeta basis, and MP2 in a quadruple-zeta one, in the DFT code (20 atoms): 142 s on 16 vCPUs (AMD EPYC).", "search for the saddle point, with the learned potential OrbMol-v2 (25 atoms): 725 s on 4 vCPUs (AMD EPYC).", "PBE0-D3(BJ) saddle search and vibrations, in the DFT code (25 atoms): 892 s on 16 vCPUs (Intel Xeon)."]}